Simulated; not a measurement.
{"formula": "Co5Ir2", "space_group": "C2/m", "property": "magnetocrystalline anisotropy and orbital moments", "method": {"name": "r²SCAN with spin–orbit coupling, in the projected form, by second variation, summed by tetrahedra, without the spins' canting", "program": "dft", "known_error": "On 20 ferromagnetic metals in our tests, given their measured structures and orders, it had the measured easy direction for 16 and the anisotropy constant within a factor of two for 10, but another order can reverse its sign. r²SCAN has no unique form for spins that can tilt. On 60 random magnets with small cells, in the DFT code but with smearing, older PAW data and coarser k-meshes, the spin–orbit part in its multicollinear form, which we trust less, differed from the projected form's by a median of 21%, and had the other sign for 6."}, "notes": ["The anisotropy field is 2K/M, the magnetic hardness is √(K/μ₀M²), and the bound on the energy product is for a coercivity as large as that field.", "With so heavy an element, second variation can be a third off a self-consistent result.", "The anisotropy is for 0 K, and includes the dipolar energy. We haven't tested the orbital moments against measurements.", "An element's sites are numbered as they come in the structure.", "The remaining notes are on the crystal's structure and ground state.", "r²SCAN puts the magnetic metals Cr, Fe and Co too low in energy beside many of their compounds, so one that has been made can seem unstable, most of all where that element is among its competing phases.", "The magnetic orders were compared without spin–orbit coupling, which is strong on Ir, and can change which is lowest.", "r²SCAN can give a metal moments that are too large, or that the real one lacks, and can choose the wrong order."], "structure": {"cell": {"a": 8.148, "b": 3.639, "c": 5.798, "beta": 98.09}, "sites": [["Co", "2a", 0, 0, 0], ["Co", "4i", 0.1444, 0, 0.4261], ["Co", "4i", 0.2852, 0, 0.8583], ["Ir", "4i", 0.4267, 0, 0.2807]], "relaxed_in": "r²SCAN", "starting_structure": "a calculated one from the Alexandria database"}, "values": {"anisotropy_constant_MJ_per_m3": 6.93, "anisotropy_energy_meV_per_magnetic_atom": 0.74, "easy_axis": "[1 0 0.14]", "hard_axis": "[0.03 0 1]", "direction_is_clear_of_the_k_point_error": true, "anisotropy_field_T": 11, "magnetic_hardness_parameter": 1.86, "bound_on_the_energy_product_kJ_per_m3": 503, "spin_magnetisation_T": 1.59, "orbital_moments_μB": {"spins along [1 0 0.14]": {"Co1": 0.089, "Co2": 0.085, "Co3": 0.085, "Ir": 0.122}, "spins along b": {"Co1": 0.082, "Co2": 0.091, "Co3": 0.091, "Ir": 0.125}}}, "ground_state": {"method": "r²SCAN", "program": "dft", "energy_above_hull_meV_per_atom": 36, "magnetic_order": "ferromagnetic"}, "notes_on_the_results": {"notes": ["Spin–orbit coupling is added to the collinear state by second variation. In r²SCAN the spin moments within atomic spheres are Co1 2.06, Co2 2.08, Co3 2.08, Ir 0.85 μB. The magnetic atoms are taken to be those of Co1, Co2 and Co3.", "The easiest direction is [1 0 0.14]. Spins along b cost 0.74 meV per magnetic atom more, and along [0.03 0 1], the hardest, 1.95. The barrier between the first two is K = 6.93 MJ/m³, to within about 0.21 from the k-points and how they are summed.", "In meV per magnetic atom, the energy along b less that along [1 0 0.14] is made of +0.75 from spin–orbit coupling in second variation with smearing, −0.01 from removing the smearing and +0.00 from the dipolar fields between the atoms (without a sample's shape). Half the change in each element's spin–orbit energy is Co −0.09, Ir +0.79. That splits what two elements cause together equally between them, and would add up to the first part if second order were exact.", "Orbital moments are means over a site's atoms, projected on orthogonalised (Löwdin) atomic orbitals, in second variation, and positive where parallel to the atom's spin.", "The dipolar part is summed over the spin density of the run without spin–orbit coupling. It leaves out each atom's field on itself, taking an atom to be all the points that lie nearest to it.", "In its projected form, r²SCAN sees the spin density only along the direction that is being tested, so a tilt of the spins away from that direction has no exchange field. Symmetry lets the spins cant when they lie along some of these directions. The projected form leaves out the energy of that canting, which can exceed the whole anisotropy, and reverse its sign.", "The finest k-mesh has 3,840 points. The directions' energies are summed on it by tetrahedra, which have no smearing but converge more slowly with the k-mesh. The density, the spin and orbital moments and the elements' shares have a Gaussian smearing of 0.1 eV. The PAW data and the cutoff, of 627 eV, are the defaults of the DFT code."]}, "run_times": {"this_property": ["r²SCAN single point (7 atoms, 480 k-points, spin-polarised): 1.9 min on 4 vCPUs (Intel Xeon).", "NumPy and SciPy, dipolar sum over the spin density: 6 s on 4 vCPUs (Intel Xeon).", "r²SCAN single point with force-theorem magnetic anisotropy, continued from the converged state (7 atoms, 480 k-points, 3,840-point k-mesh for the non-self-consistent bands, spin-polarised): 13 min on 4 vCPUs (Intel Xeon).", "Together these used 61 vCPU-minutes."]}}